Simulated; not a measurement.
{"formula": "Cu2ScGaO4", "space_group": "P-3m1", "property": "phonon spectrum", "method": {"name": "harmonic phonons by finite displacements in r²SCAN", "program": "The DFT code for the forces and phonopy 4.13 for the interpolation, with our own scripts for the force constants and sums", "known_error": "In our tests of r²SCAN on insulators without moments, the highest optical frequency at Γ, without any longitudinal shift, was typically 1.3% from the measured one (91 crystals) and the entropy at 298 K 1.2% (62), with nine in ten within about 6 and 4%, but one soft polar mode was 30% too low."}, "notes": ["The force constants are from frozen waves at 8 distinct wavevectors, on a superlattice that is at least 12 Å across.", "The LO–TO splitting is from Born charges and ε∞ found by perturbation theory with r²SCAN.", "The optical frequencies at Γ are without the shift of the longitudinal modes.", "The sums over the modes are given whether or not the crystal survives to each temperature, and leave out anharmonicity and thermal expansion.", "An instability between the calculated wavevectors could be missed, as could a weak one to a uniform strain.", "The Debye temperature is that of a Debye spectrum with the same mean frequency, and can lie far from the usual one, which rests on the sound waves.", "The dispersion's lines are in the reciprocal axes of the conventional cell, and run from Γ up to the wave that doubles the primitive cell. A point with * is interpolated, which is least sure for the lowest branches, and can make a real mode imaginary. At ζ = 0 the longitudinal modes have their shift for that direction.", "The remaining notes are on the crystal's structure and ground state.", "r²SCAN binds monovalent Cu in oxides too weakly against divalent Cu and the metal, by about 0.1 eV for each Cu atom in our test against measurement. So it makes Cu₂O unstable against CuO and Cu, though the real one is stable.", "r²SCAN puts Cu's and Ag's filled d levels too high, so such a compound's gap is typically 0.8 to 1.5 eV too narrow, and can close."], "values": {"has_imaginary_modes": false, "highest_frequency_cm-1": 764, "optical_frequencies_at_gamma_cm-1": [52, 52, 106, 106, 135, 135, 245, 246, 328, 328, 353, 362, 362, 384, 384, 417, 417, 620, 707, 717, 752], "highest_longitudinal_frequency_at_gamma_cm-1": 762, "frequencies_at_zone_boundary_cm-1": {"A": [30, 30, 34, 34, 121, 121, 124, 124, 126, 137, 311, 328, 328, 352, 360, 360, 386, 386, 417, 417, 692, 715, 747, 764], "M": [61, 74, 94, 101, 119, 153, 174, 217, 218, 223, 309, 327, 406, 408, 425, 431, 435, 473, 486, 529, 618, 627, 656, 672], "L": [64, 67, 93, 102, 125, 151, 174, 216, 219, 222, 310, 327, 403, 410, 423, 431, 434, 473, 486, 531, 614, 634, 650, 675]}, "dispersion_cm-1": {"(ζ, 0, 0)": {"ζ = 0": [0, 0, 0, 52, 52, 106, 106, 135, 136, 245, 246, 328, 339, 353, 362, 362, 384, 417, 417, 546, 620, 707, 717, 752], "ζ = 1/8*": [36, 51, 78, 89, 100, 106, 126, 142, 173, 237, 250, 322, 334, 373, 375, 387, 413, 417, 421, 554, 619, 674, 698, 741], "ζ = 1/4": [76, 82, 84, 90, 103, 136, 172, 185, 213, 247, 292, 310, 315, 393, 400, 401, 417, 427, 472, 565, 609, 637, 676, 716], "ζ = 3/8*": [68, 80, 92, 101, 110, 164, 167, 208, 213, 243, 302, 310, 400, 403, 410, 422, 426, 442, 480, 557, 609, 638, 654, 689], "ζ = 1/2": [61, 74, 94, 101, 119, 153, 174, 217, 218, 223, 309, 327, 406, 408, 425, 431, 435, 473, 486, 529, 618, 627, 656, 672]}, "(ζ, ζ, 0)": {"ζ = 0": [0, 0, 0, 52, 52, 106, 106, 135, 136, 245, 246, 328, 339, 353, 362, 362, 384, 417, 417, 546, 620, 707, 717, 752], "ζ = 1/6*": [78, 85, 88, 93, 102, 154, 196, 198, 210, 254, 276, 328, 336, 383, 405, 417, 420, 428, 483, 566, 603, 636, 667, 707], "ζ = 1/4": [66, 81, 88, 95, 112, 151, 205, 205, 236, 288, 296, 362, 394, 413, 413, 426, 434, 438, 493, 547, 607, 635, 644, 677], "ζ = 1/3*": [64, 83, 83, 87, 109, 145, 202, 202, 271, 271, 379, 379, 383, 414, 414, 415, 445, 445, 496, 536, 618, 618, 656, 656], "ζ = 1/2": [61, 74, 94, 101, 119, 153, 174, 217, 218, 223, 309, 327, 406, 408, 425, 431, 435, 473, 486, 529, 618, 627, 656, 672]}, "(0, 0, ζ)": {"ζ = 0": [0, 0, 0, 52, 52, 106, 106, 135, 135, 245, 246, 328, 328, 362, 362, 366, 384, 384, 417, 417, 698, 707, 752, 762], "ζ = 1/8*": [8, 8, 33, 51, 51, 107, 107, 134, 134, 220, 269, 328, 328, 362, 362, 365, 384, 384, 417, 417, 697, 708, 752, 762], "ζ = 1/4*": [16, 16, 46, 46, 66, 112, 112, 132, 132, 192, 289, 328, 328, 361, 361, 361, 385, 385, 417, 417, 695, 711, 750, 763], "ζ = 3/8*": [24, 24, 39, 39, 99, 117, 117, 128, 128, 163, 305, 328, 328, 355, 360, 360, 386, 386, 417, 417, 693, 714, 748, 764], "ζ = 1/2": [30, 30, 34, 34, 121, 121, 124, 124, 126, 137, 311, 328, 328, 352, 360, 360, 386, 386, 417, 417, 692, 715, 747, 764]}}, "density_of_states": {"bin_width_cm-1": 40, "percent_of_modes": [0, 8, 12, 7, 4, 8, 3, 5, 4, 5, 17, 3, 3, 3, 1, 7, 5, 3, 1, 0]}, "mean_frequency_cm-1": 339, "mean_frequency_by_element_cm-1": {"Cu": 159, "Sc": 298, "Ga": 213, "O": 471}, "debye_temperature_of_the_mean_frequency_K": 651, "widest_gap_cm-1": 36, "branch_groups": [{"branches": 20, "range_cm-1": [0, 566], "kinetic_energy_percent": {"O": 42, "Cu": 29, "Ga": 15, "Sc": 15}}, {"branches": 4, "range_cm-1": [602, 764], "kinetic_energy_percent": {"O": 91}}], "zero_point_energy_meV_per_atom": 63.1, "vibrational_free_energy_meV_per_atom": {"50 K": 63, "100 K": 61, "200 K": 50, "298 K": 32, "600 K": -61, "1000 K": -240}, "vibrational_entropy_J_per_K_mol_atoms": {"50 K": 1.9, "100 K": 6.1, "200 K": 14.4, "298 K": 21.4, "600 K": 36.6, "1000 K": 48.7}, "isochoric_heat_capacity_J_per_K_mol_atoms": {"50 K": 3.9, "100 K": 8.6, "200 K": 15.6, "298 K": 19.4, "600 K": 23.3, "1000 K": 24.3}, "isochoric_specific_heat_at_298_K_J_per_g_K": 0.508, "mean_on_site_force_constant_N_per_m": {"Cu": 168, "Sc": 290, "Ga": 222, "O": 230}, "rms_displacement_along_one_axis_at_298_K_Å": {"Cu": 0.11, "Sc": 0.075, "Ga": 0.069, "O": 0.075}, "rms_displacement_along_one_axis_at_0_K_Å": {"Cu": 0.05, "Sc": 0.042, "Ga": 0.037, "O": 0.052}, "rms_displacement_by_axis_at_298_K_Å": {"Cu": {"c": 0.062, "perpendicular to c": 0.128}, "Sc": {"c": 0.1, "perpendicular to c": 0.06}, "Ga": {"c": 0.075, "perpendicular to c": 0.066}, "O": {"c": 0.067, "perpendicular to c": 0.078}}}, "structure": {"cell": {"a": 3.092, "c": 11.411}, "sites": [["Cu", "2d", "1/3", "2/3", 0.2538], ["Sc", "1a", 0, 0, 0], ["Ga", "1b", 0, 0, 0.5], ["O", "2d", "1/3", "2/3", 0.0937], ["O", "2d", "1/3", "2/3", 0.4154]], "relaxed_in": "r²SCAN", "starting_structure": "a calculated one from the Open Quantum Materials Database"}, "ground_state": {"method": "r²SCAN", "program": "dft", "energy_above_hull_meV_per_atom": 38, "magnetic_order": "none"}, "notes_on_the_results": {"notes": ["The zone's boundary is listed only where a wave doubles the cell. The softest mode there has 50% of its kinetic energy on Ga, 28% on Cu and 22% on O, and moves the atoms mostly perpendicular to c."]}, "run_times": {"this_property": ["r²SCAN single point, 11 runs (8 atoms, 288 k-points): 10 to 28 s each on 4 vCPUs (AMD EPYC), summing to 4.6 min.", "r²SCAN single point, 51 runs: from 12 s (16 atoms, 144 k-points) to 70 s (32 atoms, 72 k-points) on 16 vCPUs, summing to 22 min.", "r²SCAN DFPT permittivity and Born charges with their ground state (8 atoms, 225 k-points, further k-points of its own for the field's response): 8 s on 16 vCPUs (AMD EPYC).", "phonopy, phonon spectrum and thermal properties from given force constants (8 atoms): 3 s on 4 vCPUs (AMD EPYC).", "phonopy, phonon density of states from given force constants (8 atoms): 2 s on 4 vCPUs (AMD EPYC).", "phonopy, phonon dispersion from given force constants (8 atoms): 2 s on 4 vCPUs (AMD EPYC).", "Together these used 6.2 vCPU-hours."]}}